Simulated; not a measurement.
{"material": "amorphous Hf₀.₈Sc₀.₂O₁.₃₈N₀.₃₅ on GaN", "family": "amorphous insulators on GaN and silicon carbide", "design": {"channel": "GaN", "host": "Hf", "guest": "Sc", "share": 0.2, "nitrogen": 0.2}, "what": "one periodic stack of amorphous Hf₀.₈Sc₀.₂O₁.₃₈N₀.₃₅ and GaN(0001), with two interfaces", "formula": "Ga120Hf32Sc8H18N136O61", "method": "Quenched from the melt with the learned potential PET-MAD, and partly relaxed in r²SCAN with the channel's inner planes held. The barriers use this stack's line-up, HSE06 edges for the channel, and dielectric-dependent PBE0 edges for the vibrating glass. The channel is two mirrored halves, whose backs are capped with hydrogen and face each other across a gap.", "check_against_measurements": {"summary": "Barriers for holes were compared with 18 photoemission values from three groups, mostly of simple oxides on GaN. A change of insulator within one group's values was 0.63 eV off, against 1.03 eV for predicting no change, but among the metal oxides alone it was hardly better than predicting no change. Barriers for electrons failed the same check (1.6 eV off, no better than no change), and oxynitrides, the interface's own dipole and the other properties are unchecked.", "properties": {"barrier for holes": {"bar": "missed, with an error in a change of 0.63 eV, where 0.5 was allowed and predicting no change gives 1.03", "least_change_taken_as_resolved": "0.65 eV"}}, "failed": {"barrier for electrons": "an error in a change of 1.63 eV, against a bar of 0.50 and 1.60 for predicting no change"}}, "known_limit": "Against 12 measured cases on GaN and SiC, ten of this method's conduction edges were within about 0.8 eV, as often high as low. MgO's was about 3 eV too low, and that of an oxide of Al and Ti 1.5 eV too high. So a change in the barrier for electrons between insulators was no better than predicting none.", "caveats": ["By our own rule, a cell is partly crystallised if its cations' strongest Bragg peak is over half a perfect crystal's. Glassy ones have 0.15 to 0.4 of it, and some lie between.", "The hybrid's gaps of these glasses can miss those of real films by about 2 eV either way. Silica's is 9.9 eV against a measured 8.9 (Afanas'ev and Stesmans, 2000), and MgO's barriers on GaN are 2.3 eV for holes and 0.1 for electrons, against a measured 1.2 and 2.8 (Supardan and colleagues, 2019)."], "against_photoemission": "This very pair wasn't compared. In the check's HfO₂ on GaN, the barrier for holes is 0.31 eV above the median of 2 series of measurements (whose values span 1.3 eV). Nitrogen moves the valence edge, and this design may miss by another amount.", "quench_ps": 13.8, "partly_crystallised": false, "strongest_bragg_peak_of_the_cations": 0.387, "barriers_ev": {"electrons": 1.245, "holes": 0.22}, "r2scan_gap_at_one_k_point_ev": 1.628, "largest_force_left_ev_angstrom": 0.532, "structure_from_learned_potential": {"lattice_angstrom": [[9.567, 5.524, 0.0], [-9.567, 5.524, 0.0], [0.0, 0.0, 44.423]], "sites_fractional": [["Ga", 0.9987, 0.4948, 0.6292], ["Ga", 0.1704, 0.8307, 0.6319], ["Ga", 0.0001, 0.9964, 0.6295], ["Ga", 0.1677, 0.3305, 0.6301], ["Ga", 0.3348, 0.6685, 0.6322], ["Ga", 0.3346, 0.1667, 0.6313], ["Ga", 0.4961, 0.494, 0.6323], ["Ga", 0.6703, 0.8323, 0.6302], ["Ga", 0.5047, 0.0014, 0.6335], ["Ga", 0.6678, 0.332, 0.6299], ["Ga", 0.8341, 0.6626, 0.6298], ["Ga", 0.8346, 0.1637, 0.6314], ["N", 0.1678, 0.6644, 0.6176], ["N", 0.3369, 0.9999, 0.6181], ["N", 0.1678, 0.1638, 0.6168], ["N", 0.3333, 0.5012, 0.6175], ["N", 0.5027, 0.8348, 0.618], ["N", 0.4984, 0.3321, 0.6168], ["N", 0.6642, 0.6611, 0.6174], ["N", 0.8346, 0.9968, 0.6161], ["N", 0.6676, 0.1642, 0.6169], ["N", 0.8337, 0.4973, 0.616], ["N", 0.0033, 0.8296, 0.6165], ["N", 0.0016, 0.3301, 0.616], ["Ga", 0.1672, 0.6668, 0.5731], ["Ga", 0.3343, 0.0002, 0.5736], ["Ga", 0.1671, 0.1664, 0.5727], ["Ga", 0.3336, 0.5006, 0.5733], ["Ga", 0.5003, 0.8341, 0.5735], ["Ga", 0.4995, 0.3334, 0.5729], ["Ga", 0.6659, 0.6655, 0.5731], ["Ga", 0.8335, 0.9999, 0.5726], ["Ga", 0.6665, 0.1657, 0.5732], ["Ga", 0.8332, 0.4996, 0.5724], ["Ga", 0.0009, 0.8328, 0.5728], ["Ga", 1.0, 0.3325, 0.5726], ["N", 0.0, 0.5, 0.5587], ["N", 0.1667, 0.8333, 0.5587], ["N", 0.0, 0.0, 0.5587], ["N", 0.1667, 0.3333, 0.5587], ["N", 0.3333, 0.6667, 0.5587], ["N", 0.3333, 0.1667, 0.5587], ["N", 0.5, 0.5, 0.5587], ["N", 0.6667, 0.8333, 0.5587], ["N", 0.5, 0.0, 0.5587], ["N", 0.6667, 0.3333, 0.5587], ["N", 0.8333, 0.6667, 0.5587], ["N", 0.8333, 0.1667, 0.5587], ["Ga", 0.0, 0.5, 0.5147], ["Ga", 0.1667, 0.8333, 0.5147], ["Ga", 0.0, 0.0, 0.5147], ["Ga", 0.1667, 0.3333, 0.5147], ["Ga", 0.3333, 0.6667, 0.5147], ["Ga", 0.3333, 0.1667, 0.5147], ["Ga", 0.5, 0.5, 0.5147], ["Ga", 0.6667, 0.8333, 0.5147], ["Ga", 0.5, 0.0, 0.5147], ["Ga", 0.6667, 0.3333, 0.5147], ["Ga", 0.8333, 0.6667, 0.5147], ["Ga", 0.8333, 0.1667, 0.5147], ["N", 0.1667, 0.6667, 0.5003], ["N", 0.3333, 1.0, 0.5003], ["N", 0.1667, 0.1667, 0.5003], ["N", 0.3333, 0.5, 0.5003], ["N", 0.5, 0.8333, 0.5003], ["N", 0.5, 0.3333, 0.5003], ["N", 0.6667, 0.6667, 0.5003], ["N", 0.8333, 1.0, 0.5003], ["N", 0.6667, 0.1667, 0.5003], ["N", 0.8333, 0.5, 0.5003], ["N", 0.0, 0.8333, 0.5003], ["N", 1.0, 0.3333, 0.5003], ["Ga", 0.1667, 0.6667, 0.4562], ["Ga", 0.3333, 1.0, 0.4562], ["Ga", 0.1667, 0.1667, 0.4562], ["Ga", 0.3333, 0.5, 0.4562], ["Ga", 0.5, 0.8333, 0.4562], ["Ga", 0.5, 0.3333, 0.4562], ["Ga", 0.6667, 0.6667, 0.4562], ["Ga", 0.8333, 1.0, 0.4562], ["Ga", 0.6667, 0.1667, 0.4562], ["Ga", 0.8333, 0.5, 0.4562], ["Ga", 0.0, 0.8333, 0.4562], ["Ga", 1.0, 0.3333, 0.4562], ["N", 0.0, 0.5, 0.4418], ["N", 0.1667, 0.8333, 0.4418], ["N", 0.0, 0.0, 0.4418], ["N", 0.1667, 0.3333, 0.4418], ["N", 0.3333, 0.6667, 0.4418], ["N", 0.3333, 0.1667, 0.4418], ["N", 0.5, 0.5, 0.4418], ["N", 0.6667, 0.8333, 0.4418], ["N", 0.5, 0.0, 0.4418], ["N", 0.6667, 0.3333, 0.4418], ["N", 0.8333, 0.6667, 0.4418], ["N", 0.8333, 0.1667, 0.4418], ["Ga", 0.0, 0.5, 0.3977], ["Ga", 0.1667, 0.8333, 0.3977], ["Ga", 0.0, 0.0, 0.3977], ["Ga", 0.1667, 0.3333, 0.3977], ["Ga", 0.3333, 0.6667, 0.3977], ["Ga", 0.3333, 0.1667, 0.3977], ["Ga", 0.5, 0.5, 0.3977], ["Ga", 0.6667, 0.8333, 0.3977], ["Ga", 0.5, 0.0, 0.3977], ["Ga", 0.6667, 0.3333, 0.3977], ["Ga", 0.8333, 0.6667, 0.3977], ["Ga", 0.8333, 0.1667, 0.3977], ["N", 0.1667, 0.6667, 0.3833], ["N", 0.3333, 1.0, 0.3833], ["N", 0.1667, 0.1667, 0.3833], ["N", 0.3333, 0.5, 0.3833], ["N", 0.5, 0.8333, 0.3833], ["N", 0.5, 0.3333, 0.3833], ["N", 0.6667, 0.6667, 0.3833], ["N", 0.8333, 1.0, 0.3833], ["N", 0.6667, 0.1667, 0.3833], ["N", 0.8333, 0.5, 0.3833], ["N", 0.0, 0.8333, 0.3833], ["N", 1.0, 0.3333, 0.3833], ["H", 0.3333, 1.0, 0.3604], ["H", 0.1667, 0.1667, 0.3604], ["H", 0.3333, 0.5, 0.3604], ["H", 0.5, 0.8333, 0.3604], ["H", 0.6667, 0.6667, 0.3604], ["H", 0.6667, 0.1667, 0.3604], ["H", 0.8333, 0.5, 0.3604], ["H", 0.0, 0.8333, 0.3604], ["H", 1.0, 0.3333, 0.3604], ["Ga", 0.9927, 0.4935, 0.0013], ["Ga", 0.1644, 0.8349, 0.9995], ["Ga", 0.993, 0.9942, 0.9997], ["Ga", 0.1677, 0.3326, 0.0012], ["Ga", 0.3314, 0.6614, 0.0006], ["Ga", 0.3281, 0.1641, 0.9992], ["Ga", 0.4998, 0.498, 0.9997], ["Ga", 0.6613, 0.829, 0.0012], ["Ga", 0.5013, 0.9982, 0.0011], ["Ga", 0.6626, 0.3271, 0.0009], ["Ga", 0.8304, 0.6635, 0.0017], ["Ga", 0.8328, 0.1649, 0.9994], ["N", 0.1621, 0.6651, 0.0135], ["N", 0.3331, 0.9985, 0.0136], ["N", 0.1599, 0.1612, 0.0143], ["N", 0.333, 0.4972, 0.0155], ["N", 0.4968, 0.8302, 0.0153], ["N", 0.4961, 0.3281, 0.0138], ["N", 0.6651, 0.6652, 0.0151], ["N", 0.8294, 0.9975, 0.0138], ["N", 0.6674, 0.1642, 0.015], ["N", 0.8275, 0.4957, 0.0151], ["N", 0.998, 0.8314, 0.0145], ["N", 0.9983, 0.3301, 0.0145], ["Ga", 0.1664, 0.6669, 0.0581], ["Ga", 0.3334, 1.0, 0.0581], ["Ga", 0.1659, 0.1659, 0.0583], ["Ga", 0.3336, 0.4998, 0.0588], ["Ga", 0.4997, 0.8329, 0.0589], ["Ga", 0.4993, 0.3326, 0.0581], ["Ga", 0.6661, 0.6663, 0.0588], ["Ga", 0.8332, 0.0, 0.0583], ["Ga", 0.6672, 0.1665, 0.0587], ["Ga", 0.8326, 0.4994, 0.0589], ["Ga", 0.0001, 0.8334, 0.0586], ["Ga", 0.9998, 0.3327, 0.0585], ["N", 0.0, 0.5, 0.0729], ["N", 0.1667, 0.8333, 0.0729], ["N", 0.0, 0.0, 0.0729], ["N", 0.1667, 0.3333, 0.0729], ["N", 0.3333, 0.6667, 0.0729], ["N", 0.3333, 0.1667, 0.0729], ["N", 0.5, 0.5, 0.0729], ["N", 0.6667, 0.8333, 0.0729], ["N", 0.5, 0.0, 0.0729], ["N", 0.6667, 0.3333, 0.0729], ["N", 0.8333, 0.6667, 0.0729], ["N", 0.8333, 0.1667, 0.0729], ["Ga", 0.0, 0.5, 0.1169], ["Ga", 0.1667, 0.8333, 0.1169], ["Ga", 0.0, 0.0, 0.1169], ["Ga", 0.1667, 0.3333, 0.1169], ["Ga", 0.3333, 0.6667, 0.1169], ["Ga", 0.3333, 0.1667, 0.1169], ["Ga", 0.5, 0.5, 0.1169], ["Ga", 0.6667, 0.8333, 0.1169], ["Ga", 0.5, 0.0, 0.1169], ["Ga", 0.6667, 0.3333, 0.1169], ["Ga", 0.8333, 0.6667, 0.1169], ["Ga", 0.8333, 0.1667, 0.1169], ["N", 0.1667, 0.6667, 0.1313], ["N", 0.3333, 1.0, 0.1313], ["N", 0.1667, 0.1667, 0.1313], ["N", 0.3333, 0.5, 0.1313], ["N", 0.5, 0.8333, 0.1313], ["N", 0.5, 0.3333, 0.1313], ["N", 0.6667, 0.6667, 0.1313], ["N", 0.8333, 1.0, 0.1313], ["N", 0.6667, 0.1667, 0.1313], ["N", 0.8333, 0.5, 0.1313], ["N", 0.0, 0.8333, 0.1313], ["N", 1.0, 0.3333, 0.1313], ["Ga", 0.1667, 0.6667, 0.1754], ["Ga", 0.3333, 1.0, 0.1754], ["Ga", 0.1667, 0.1667, 0.1754], ["Ga", 0.3333, 0.5, 0.1754], ["Ga", 0.5, 0.8333, 0.1754], ["Ga", 0.5, 0.3333, 0.1754], ["Ga", 0.6667, 0.6667, 0.1754], ["Ga", 0.8333, 1.0, 0.1754], ["Ga", 0.6667, 0.1667, 0.1754], ["Ga", 0.8333, 0.5, 0.1754], ["Ga", 0.0, 0.8333, 0.1754], ["Ga", 1.0, 0.3333, 0.1754], ["N", 0.0, 0.5, 0.1898], ["N", 0.1667, 0.8333, 0.1898], ["N", 0.0, 0.0, 0.1898], ["N", 0.1667, 0.3333, 0.1898], ["N", 0.3333, 0.6667, 0.1898], ["N", 0.3333, 0.1667, 0.1898], ["N", 0.5, 0.5, 0.1898], ["N", 0.6667, 0.8333, 0.1898], ["N", 0.5, 0.0, 0.1898], ["N", 0.6667, 0.3333, 0.1898], ["N", 0.8333, 0.6667, 0.1898], ["N", 0.8333, 0.1667, 0.1898], ["Ga", 0.0, 0.5, 0.2339], ["Ga", 0.1667, 0.8333, 0.2339], ["Ga", 0.0, 0.0, 0.2339], ["Ga", 0.1667, 0.3333, 0.2339], ["Ga", 0.3333, 0.6667, 0.2339], ["Ga", 0.3333, 0.1667, 0.2339], ["Ga", 0.5, 0.5, 0.2339], ["Ga", 0.6667, 0.8333, 0.2339], ["Ga", 0.5, 0.0, 0.2339], ["Ga", 0.6667, 0.3333, 0.2339], ["Ga", 0.8333, 0.6667, 0.2339], ["Ga", 0.8333, 0.1667, 0.2339], ["N", 0.1667, 0.6667, 0.2483], ["N", 0.3333, 1.0, 0.2483], ["N", 0.1667, 0.1667, 0.2483], ["N", 0.3333, 0.5, 0.2483], ["N", 0.5, 0.8333, 0.2483], ["N", 0.5, 0.3333, 0.2483], ["N", 0.6667, 0.6667, 0.2483], ["N", 0.8333, 1.0, 0.2483], ["N", 0.6667, 0.1667, 0.2483], ["N", 0.8333, 0.5, 0.2483], ["N", 0.0, 0.8333, 0.2483], ["N", 1.0, 0.3333, 0.2483], ["H", 0.3333, 1.0, 0.2712], ["H", 0.1667, 0.1667, 0.2712], ["H", 0.3333, 0.5, 0.2712], ["H", 0.5, 0.8333, 0.2712], ["H", 0.6667, 0.6667, 0.2712], ["H", 0.6667, 0.1667, 0.2712], ["H", 0.8333, 0.5, 0.2712], ["H", 0.0, 0.8333, 0.2712], ["H", 1.0, 0.3333, 0.2712], ["O", 0.1651, 0.3206, 0.6721], ["O", 0.5131, 0.0133, 0.6769], ["N", 0.0866, 0.1568, 0.904], ["Hf", 0.2564, 0.2151, 0.8751], ["N", 0.7888, 0.5008, 0.8494], ["Hf", 0.9298, 0.6892, 0.8778], ["O", 0.6631, 0.1949, 0.8439], ["N", 0.5599, 0.5864, 0.8468], ["Hf", 0.1476, 0.0015, 0.9329], ["O", 0.3873, 0.2718, 0.7911], ["O", 0.2844, 0.1362, 0.9591], ["O", 0.8225, 0.6582, 0.9595], ["Hf", 0.7951, 0.7978, 0.9334], ["O", 0.401, 0.7738, 0.8543], ["Hf", 0.1628, 0.9828, 0.696], ["O", 0.991, 0.1451, 0.7879], ["Hf", 0.3646, 0.9322, 0.8772], ["O", 0.9714, 0.4223, 0.7853], ["Hf", 0.9152, 0.0196, 0.8719], ["O", 0.743, 0.6155, 0.9037], ["Hf", 0.3224, 0.117, 0.7604], ["N", 0.7588, 0.8711, 0.8417], ["O", 0.6555, 0.8247, 0.9584], ["O", 0.8422, 0.6632, 0.6714], ["O", 0.1963, 0.8401, 0.674], ["N", 0.3319, 0.665, 0.9584], ["O", 0.8502, 0.2311, 0.9025], ["Hf", 0.0755, 0.7443, 0.7575], ["O", 0.5539, 0.8549, 0.7217], ["O", 0.7433, 0.8991, 0.8998], ["O", 0.2308, 0.3324, 0.8425], ["O", 0.6762, 0.6656, 0.7242], ["O", 0.3607, 0.6983, 0.6743], ["Hf", 0.9472, 0.5563, 0.8145], ["Hf", 0.7927, 0.2932, 0.7598], ["Hf", 0.5723, 0.7601, 0.8668], ["O", 0.4603, 0.2975, 0.8462], ["O", 0.3341, 0.0077, 0.721], ["O", 0.1758, 0.3423, 0.9594], ["Hf", 0.8222, 0.3323, 0.8668], ["O", 0.848, 0.9739, 0.7234], ["Sc", 0.2992, 0.3374, 0.7064], ["O", 0.2937, 0.7706, 0.9085], ["O", 0.5436, 0.0032, 0.9021], ["O", 0.8845, 0.2278, 0.7298], ["Hf", 0.2166, 0.5381, 0.7527], ["Hf", 0.8405, 0.8139, 0.6979], ["N", 0.9899, 0.5758, 0.9026], ["Hf", 0.9842, 0.0048, 0.7595], ["Sc", 0.1509, 0.6594, 0.9424], ["Hf", 0.1583, 0.5973, 0.8772], ["O", 0.2831, 0.0517, 0.8953], ["N", 0.798, 0.8588, 0.7802], ["Hf", 0.3816, 0.8698, 0.7971], ["Hf", 0.7482, 0.7114, 0.815], ["N", 0.1356, 0.959, 0.7794], ["N", 0.4038, 0.5835, 0.7343], ["Hf", 0.5278, 0.1955, 0.8148], ["Sc", 0.3631, 0.4909, 0.9335], ["O", 0.4082, 0.3789, 0.8986], ["Hf", 0.0076, 0.3302, 0.694], ["Sc", 0.3567, 0.8386, 0.7065], ["O", 0.9652, 0.9574, 0.957], ["Sc", 0.8131, 0.4961, 0.936], ["Sc", 0.9315, 0.5806, 0.7003], ["Hf", 0.5026, 0.6626, 0.6952], ["N", 0.4489, 0.0567, 0.7788], ["O", 0.9402, 0.7517, 0.8319], ["O", 0.6846, 0.3353, 0.9011], ["O", 0.7767, 0.4503, 0.7284], ["O", 0.1539, 0.3662, 0.7278], ["O", 0.8432, 0.1742, 0.9567], ["N", 0.5784, 0.5779, 0.7847], ["O", 0.3297, 0.1659, 0.6745], ["O", 0.2986, 0.774, 0.7565], ["Hf", 0.6377, 0.4761, 0.7524], ["O", 0.5363, 0.0052, 0.9594], ["O", 0.1655, 0.4642, 0.9077], ["O", 0.682, 0.8227, 0.6725], ["O", 0.8827, 0.6307, 0.778], ["O", 0.152, 0.8375, 0.9561], ["O", 0.728, 0.1421, 0.788], ["O", 0.2568, 0.4738, 0.7939], ["O", 0.4915, 0.6757, 0.9074], ["O", 0.1741, 0.1292, 0.7286], ["O", 0.9077, 0.1637, 0.8451], ["O", 0.1447, 0.783, 0.864], ["Sc", 0.7856, 0.0198, 0.8074], ["O", 0.4689, 0.3112, 0.7297], ["Hf", 0.4064, 0.4385, 0.8145], ["Hf", 0.5186, 0.1928, 0.6978], ["N", 0.8462, 0.1618, 0.6727], ["O", 0.0926, 0.0381, 0.8492], ["O", 0.9774, 0.4933, 0.9594], ["O", 0.9663, 0.8646, 0.9017], ["N", 0.0804, 0.5931, 0.7297], ["Hf", 0.4845, 0.8211, 0.9351], ["Hf", 0.1446, 0.9154, 0.8255], ["Hf", 0.6774, 0.167, 0.9316], ["O", 0.5029, 0.5013, 0.9592], ["O", 0.6351, 0.1592, 0.7269], ["O", 0.6482, 0.3273, 0.6704], ["O", 0.0024, 0.9687, 0.6708], ["N", 0.0033, 0.821, 0.723], ["N", 0.3568, 0.9962, 0.8336], ["Hf", 0.7239, 0.0533, 0.707], ["O", 0.4612, 0.4853, 0.6744], ["N", 0.0259, 0.4627, 0.8452], ["Sc", 0.0651, 0.323, 0.8172], ["O", 0.9878, 0.4776, 0.671], ["Hf", 0.5982, 0.4502, 0.8757], ["Hf", 0.5935, 0.749, 0.7603], ["Hf", 0.0283, 0.277, 0.9281], ["O", 0.6793, 0.3152, 0.9589], ["O", 0.6648, 0.3558, 0.7836], ["O", 0.5455, 0.8421, 0.7935], ["O", 0.1447, 0.7301, 0.8036]]}, "structure_after_r2scan": {"lattice_angstrom": [[9.567, 5.524, 0.0], [-9.567, 5.524, 0.0], [0.0, 0.0, 44.423]], "sites_fractional": [["Ga", 0.9984, 0.4983, 0.6306], ["Ga", 0.1669, 0.8332, 0.6323], ["Ga", 0.9981, 0.9988, 0.6292], ["Ga", 0.1675, 0.3327, 0.6308], ["Ga", 0.3332, 0.6707, 0.6322], ["Ga", 0.3327, 0.1679, 0.6305], ["Ga", 0.4946, 0.4969, 0.6328], ["Ga", 0.6679, 0.8343, 0.6298], ["Ga", 0.5039, 0.0044, 0.6338], ["Ga", 0.6661, 0.3344, 0.6306], ["Ga", 0.8331, 0.6656, 0.631], ["Ga", 0.8305, 0.1643, 0.6309], ["N", 0.1659, 0.667, 0.6178], ["N", 0.3347, 0.0, 0.6181], ["N", 0.1662, 0.1662, 0.6165], ["N", 0.3318, 0.5031, 0.6174], ["N", 0.5008, 0.8371, 0.6177], ["N", 0.4973, 0.3348, 0.6168], ["N", 0.6637, 0.6629, 0.6176], ["N", 0.8329, 0.9988, 0.6157], ["N", 0.665, 0.1672, 0.6166], ["N", 0.8337, 0.5002, 0.6168], ["N", 0.0012, 0.8319, 0.6165], ["N", 0.0005, 0.3333, 0.6168], ["Ga", 0.1668, 0.6669, 0.5734], ["Ga", 0.3341, 0.9998, 0.5738], ["Ga", 0.1668, 0.1669, 0.5727], ["Ga", 0.3334, 0.5008, 0.5735], ["Ga", 0.5, 0.8346, 0.5735], ["Ga", 0.4996, 0.334, 0.5731], ["Ga", 0.666, 0.6655, 0.5734], ["Ga", 0.8333, 0.0001, 0.5725], ["Ga", 0.6659, 0.1662, 0.5732], ["Ga", 0.8333, 0.5, 0.573], ["Ga", 0.0005, 0.8328, 0.573], ["Ga", 0.0001, 0.3332, 0.5731], ["N", 0.0, 0.5, 0.5587], ["N", 0.1667, 0.8333, 0.5587], ["N", 0.0, 0.0, 0.5587], ["N", 0.1667, 0.3333, 0.5587], ["N", 0.3333, 0.6667, 0.5587], ["N", 0.3333, 0.1667, 0.5587], ["N", 0.5, 0.5, 0.5587], ["N", 0.6667, 0.8333, 0.5587], ["N", 0.5, 0.0, 0.5587], ["N", 0.6667, 0.3333, 0.5587], ["N", 0.8333, 0.6667, 0.5587], ["N", 0.8333, 0.1667, 0.5587], ["Ga", 0.0, 0.5, 0.5147], ["Ga", 0.1667, 0.8333, 0.5147], ["Ga", 0.0, 0.0, 0.5147], ["Ga", 0.1667, 0.3333, 0.5147], ["Ga", 0.3333, 0.6667, 0.5147], ["Ga", 0.3333, 0.1667, 0.5147], ["Ga", 0.5, 0.5, 0.5147], ["Ga", 0.6667, 0.8333, 0.5147], ["Ga", 0.5, 0.0, 0.5147], ["Ga", 0.6667, 0.3333, 0.5147], ["Ga", 0.8333, 0.6667, 0.5147], ["Ga", 0.8333, 0.1667, 0.5147], ["N", 0.1667, 0.6667, 0.5003], ["N", 0.3333, 1.0, 0.5003], ["N", 0.1667, 0.1667, 0.5003], ["N", 0.3333, 0.5, 0.5003], ["N", 0.5, 0.8333, 0.5003], ["N", 0.5, 0.3333, 0.5003], ["N", 0.6667, 0.6667, 0.5003], ["N", 0.8333, 1.0, 0.5003], ["N", 0.6667, 0.1667, 0.5003], ["N", 0.8333, 0.5, 0.5003], ["N", 0.0, 0.8333, 0.5003], ["N", 1.0, 0.3333, 0.5003], ["Ga", 0.1667, 0.6667, 0.4562], ["Ga", 0.3333, 1.0, 0.4562], ["Ga", 0.1667, 0.1667, 0.4562], ["Ga", 0.3333, 0.5, 0.4562], ["Ga", 0.5, 0.8333, 0.4562], ["Ga", 0.5, 0.3333, 0.4562], ["Ga", 0.6667, 0.6667, 0.4562], ["Ga", 0.8333, 1.0, 0.4562], ["Ga", 0.6667, 0.1667, 0.4562], ["Ga", 0.8333, 0.5, 0.4562], ["Ga", 0.0, 0.8333, 0.4562], ["Ga", 1.0, 0.3333, 0.4562], ["N", 0.0, 0.5, 0.4418], ["N", 0.1667, 0.8333, 0.4418], ["N", 0.0, 0.0, 0.4418], ["N", 0.1667, 0.3333, 0.4418], ["N", 0.3333, 0.6667, 0.4418], ["N", 0.3333, 0.1667, 0.4418], ["N", 0.5, 0.5, 0.4418], ["N", 0.6667, 0.8333, 0.4418], ["N", 0.5, 0.0, 0.4418], ["N", 0.6667, 0.3333, 0.4418], ["N", 0.8333, 0.6667, 0.4418], ["N", 0.8333, 0.1667, 0.4418], ["Ga", 0.0, 0.5, 0.3977], ["Ga", 0.1667, 0.8333, 0.3977], ["Ga", 0.0, 0.0, 0.3977], ["Ga", 0.1667, 0.3333, 0.3977], ["Ga", 0.3333, 0.6667, 0.3977], ["Ga", 0.3333, 0.1667, 0.3977], ["Ga", 0.5, 0.5, 0.3977], ["Ga", 0.6667, 0.8333, 0.3977], ["Ga", 0.5, 0.0, 0.3977], ["Ga", 0.6667, 0.3333, 0.3977], ["Ga", 0.8333, 0.6667, 0.3977], ["Ga", 0.8333, 0.1667, 0.3977], ["N", 0.1667, 0.6667, 0.3833], ["N", 0.3333, 1.0, 0.3833], ["N", 0.1667, 0.1667, 0.3833], ["N", 0.3333, 0.5, 0.3833], ["N", 0.5, 0.8333, 0.3833], ["N", 0.5, 0.3333, 0.3833], ["N", 0.6667, 0.6667, 0.3833], ["N", 0.8333, 1.0, 0.3833], ["N", 0.6667, 0.1667, 0.3833], ["N", 0.8333, 0.5, 0.3833], ["N", 0.0, 0.8333, 0.3833], ["N", 1.0, 0.3333, 0.3833], ["H", 0.3333, 1.0, 0.3604], ["H", 0.1667, 0.1667, 0.3604], ["H", 0.3333, 0.5, 0.3604], ["H", 0.5, 0.8333, 0.3604], ["H", 0.6667, 0.6667, 0.3604], ["H", 0.6667, 0.1667, 0.3604], ["H", 0.8333, 0.5, 0.3604], ["H", 0.0, 0.8333, 0.3604], ["H", 1.0, 0.3333, 0.3604], ["Ga", 0.9961, 0.498, 0.0008], ["Ga", 0.1669, 0.839, 0.9993], ["Ga", 0.995, 0.998, 0.9999], ["Ga", 0.1709, 0.3373, 0.001], ["Ga", 0.335, 0.6661, 0.9998], ["Ga", 0.3304, 0.1681, 0.9996], ["Ga", 0.502, 0.5022, 0.9995], ["Ga", 0.664, 0.8327, 0.0007], ["Ga", 0.505, 0.0028, 0.0008], ["Ga", 0.666, 0.332, 0.0005], ["Ga", 0.833, 0.6676, 0.0013], ["Ga", 0.8359, 0.1694, 0.9993], ["N", 0.1653, 0.6692, 0.0134], ["N", 0.336, 0.0022, 0.0136], ["N", 0.1618, 0.1652, 0.0144], ["N", 0.3358, 0.5017, 0.0155], ["N", 0.5, 0.8345, 0.0151], ["N", 0.4992, 0.3324, 0.0138], ["N", 0.6678, 0.669, 0.015], ["N", 0.8314, 0.0012, 0.014], ["N", 0.6705, 0.1688, 0.015], ["N", 0.8309, 0.5, 0.0149], ["N", 0.0005, 0.8351, 0.0146], ["N", 0.0013, 0.3347, 0.0145], ["Ga", 0.1668, 0.6674, 0.0578], ["Ga", 0.3338, 0.0003, 0.058], ["Ga", 0.1658, 0.1664, 0.0583], ["Ga", 0.3339, 0.5005, 0.0586], ["Ga", 0.5, 0.8333, 0.0586], ["Ga", 0.4998, 0.3333, 0.0579], ["Ga", 0.6664, 0.6668, 0.0585], ["Ga", 0.8331, 0.0004, 0.0581], ["Ga", 0.6675, 0.167, 0.0585], ["Ga", 0.8329, 0.4999, 0.0586], ["Ga", 0.0003, 0.8337, 0.0585], ["Ga", 0.0002, 0.3333, 0.0583], ["N", 0.0, 0.5, 0.0729], ["N", 0.1667, 0.8333, 0.0729], ["N", 0.0, 0.0, 0.0729], ["N", 0.1667, 0.3333, 0.0729], ["N", 0.3333, 0.6667, 0.0729], ["N", 0.3333, 0.1667, 0.0729], ["N", 0.5, 0.5, 0.0729], ["N", 0.6667, 0.8333, 0.0729], ["N", 0.5, 0.0, 0.0729], ["N", 0.6667, 0.3333, 0.0729], ["N", 0.8333, 0.6667, 0.0729], ["N", 0.8333, 0.1667, 0.0729], ["Ga", 0.0, 0.5, 0.1169], ["Ga", 0.1667, 0.8333, 0.1169], ["Ga", 0.0, 0.0, 0.1169], ["Ga", 0.1667, 0.3333, 0.1169], ["Ga", 0.3333, 0.6667, 0.1169], ["Ga", 0.3333, 0.1667, 0.1169], ["Ga", 0.5, 0.5, 0.1169], ["Ga", 0.6667, 0.8333, 0.1169], ["Ga", 0.5, 0.0, 0.1169], ["Ga", 0.6667, 0.3333, 0.1169], ["Ga", 0.8333, 0.6667, 0.1169], ["Ga", 0.8333, 0.1667, 0.1169], ["N", 0.1667, 0.6667, 0.1313], ["N", 0.3333, 1.0, 0.1313], ["N", 0.1667, 0.1667, 0.1313], ["N", 0.3333, 0.5, 0.1313], ["N", 0.5, 0.8333, 0.1313], ["N", 0.5, 0.3333, 0.1313], ["N", 0.6667, 0.6667, 0.1313], ["N", 0.8333, 1.0, 0.1313], ["N", 0.6667, 0.1667, 0.1313], ["N", 0.8333, 0.5, 0.1313], ["N", 0.0, 0.8333, 0.1313], ["N", 1.0, 0.3333, 0.1313], ["Ga", 0.1667, 0.6667, 0.1754], ["Ga", 0.3333, 1.0, 0.1754], ["Ga", 0.1667, 0.1667, 0.1754], ["Ga", 0.3333, 0.5, 0.1754], ["Ga", 0.5, 0.8333, 0.1754], ["Ga", 0.5, 0.3333, 0.1754], ["Ga", 0.6667, 0.6667, 0.1754], ["Ga", 0.8333, 1.0, 0.1754], ["Ga", 0.6667, 0.1667, 0.1754], ["Ga", 0.8333, 0.5, 0.1754], ["Ga", 0.0, 0.8333, 0.1754], ["Ga", 1.0, 0.3333, 0.1754], ["N", 0.0, 0.5, 0.1898], ["N", 0.1667, 0.8333, 0.1898], ["N", 0.0, 0.0, 0.1898], ["N", 0.1667, 0.3333, 0.1898], ["N", 0.3333, 0.6667, 0.1898], ["N", 0.3333, 0.1667, 0.1898], ["N", 0.5, 0.5, 0.1898], ["N", 0.6667, 0.8333, 0.1898], ["N", 0.5, 0.0, 0.1898], ["N", 0.6667, 0.3333, 0.1898], ["N", 0.8333, 0.6667, 0.1898], ["N", 0.8333, 0.1667, 0.1898], ["Ga", 0.0, 0.5, 0.2339], ["Ga", 0.1667, 0.8333, 0.2339], ["Ga", 0.0, 0.0, 0.2339], ["Ga", 0.1667, 0.3333, 0.2339], ["Ga", 0.3333, 0.6667, 0.2339], ["Ga", 0.3333, 0.1667, 0.2339], ["Ga", 0.5, 0.5, 0.2339], ["Ga", 0.6667, 0.8333, 0.2339], ["Ga", 0.5, 0.0, 0.2339], ["Ga", 0.6667, 0.3333, 0.2339], ["Ga", 0.8333, 0.6667, 0.2339], ["Ga", 0.8333, 0.1667, 0.2339], ["N", 0.1667, 0.6667, 0.2483], ["N", 0.3333, 1.0, 0.2483], ["N", 0.1667, 0.1667, 0.2483], ["N", 0.3333, 0.5, 0.2483], ["N", 0.5, 0.8333, 0.2483], ["N", 0.5, 0.3333, 0.2483], ["N", 0.6667, 0.6667, 0.2483], ["N", 0.8333, 1.0, 0.2483], ["N", 0.6667, 0.1667, 0.2483], ["N", 0.8333, 0.5, 0.2483], ["N", 0.0, 0.8333, 0.2483], ["N", 1.0, 0.3333, 0.2483], ["H", 0.3333, 1.0, 0.2712], ["H", 0.1667, 0.1667, 0.2712], ["H", 0.3333, 0.5, 0.2712], ["H", 0.5, 0.8333, 0.2712], ["H", 0.6667, 0.6667, 0.2712], ["H", 0.6667, 0.1667, 0.2712], ["H", 0.8333, 0.5, 0.2712], ["H", 0.0, 0.8333, 0.2712], ["H", 1.0, 0.3333, 0.2712], ["O", 0.1592, 0.3214, 0.6725], ["O", 0.5118, 0.0227, 0.6765], ["N", 0.0974, 0.1699, 0.9054], ["Hf", 0.2649, 0.2278, 0.8761], ["N", 0.7995, 0.5103, 0.8491], ["Hf", 0.9378, 0.7036, 0.8775], ["O", 0.6595, 0.2001, 0.8465], ["N", 0.5724, 0.6023, 0.8458], ["Hf", 0.1491, 0.0121, 0.9334], ["O", 0.3847, 0.2735, 0.7909], ["O", 0.2864, 0.1443, 0.9598], ["O", 0.8256, 0.6642, 0.9595], ["Hf", 0.7984, 0.8035, 0.9328], ["O", 0.3939, 0.7775, 0.8526], ["Hf", 0.1564, 0.9993, 0.6964], ["O", 0.9819, 0.1635, 0.7881], ["Hf", 0.3689, 0.9501, 0.8789], ["O", 0.9761, 0.4521, 0.7812], ["Hf", 0.9189, 0.0334, 0.8725], ["O", 0.751, 0.6252, 0.9034], ["Hf", 0.3206, 0.1207, 0.7606], ["N", 0.7764, 0.8892, 0.842], ["O", 0.659, 0.8295, 0.9584], ["O", 0.846, 0.6744, 0.6724], ["O", 0.1725, 0.835, 0.6749], ["N", 0.3389, 0.6755, 0.9578], ["O", 0.8583, 0.2397, 0.9028], ["Hf", 0.0553, 0.7723, 0.76], ["O", 0.5427, 0.8564, 0.722], ["O", 0.7484, 0.909, 0.9], ["O", 0.2403, 0.3472, 0.844], ["O", 0.6684, 0.6792, 0.7241], ["O", 0.3522, 0.7021, 0.6739], ["Hf", 0.9557, 0.5719, 0.8149], ["Hf", 0.7898, 0.3116, 0.7591], ["Hf", 0.581, 0.7745, 0.8645], ["O", 0.4734, 0.3149, 0.8443], ["O", 0.3238, 0.0094, 0.7208], ["O", 0.1823, 0.3553, 0.9597], ["Hf", 0.8285, 0.3371, 0.8663], ["O", 0.843, 0.9898, 0.7216], ["Sc", 0.2961, 0.3591, 0.7093], ["O", 0.301, 0.7818, 0.9083], ["O", 0.5504, 0.0131, 0.9023], ["O", 0.8707, 0.234, 0.729], ["Hf", 0.2129, 0.5455, 0.7547], ["Hf", 0.8305, 0.8245, 0.6978], ["N", 0.0004, 0.5902, 0.9022], ["Hf", 0.9732, 0.0258, 0.7588], ["Sc", 0.1567, 0.6689, 0.9414], ["Hf", 0.1705, 0.6127, 0.8762], ["O", 0.2892, 0.0647, 0.8972], ["N", 0.7881, 0.8789, 0.7788], ["Hf", 0.3849, 0.8647, 0.8046], ["Hf", 0.7571, 0.7306, 0.8117], ["N", 0.1235, 0.9743, 0.7796], ["N", 0.389, 0.5657, 0.7323], ["Hf", 0.5379, 0.2003, 0.8129], ["Sc", 0.371, 0.5019, 0.932], ["O", 0.4203, 0.3921, 0.8981], ["Hf", 0.9954, 0.3238, 0.6925], ["Sc", 0.322, 0.8267, 0.706], ["O", 0.9664, 0.9624, 0.9577], ["Sc", 0.821, 0.5055, 0.9349], ["Sc", 0.963, 0.6213, 0.7002], ["Hf", 0.4967, 0.6699, 0.6958], ["N", 0.4269, 0.041, 0.7807], ["O", 0.9488, 0.7675, 0.832], ["O", 0.6962, 0.3458, 0.9013], ["O", 0.8065, 0.4911, 0.7299], ["O", 0.1337, 0.3761, 0.7278], ["O", 0.8508, 0.1851, 0.9571], ["N", 0.5749, 0.5912, 0.7837], ["O", 0.3248, 0.1635, 0.6729], ["O", 0.3639, 0.7434, 0.7682], ["Hf", 0.6397, 0.4978, 0.75], ["O", 0.5446, 0.0134, 0.9596], ["O", 0.1745, 0.4782, 0.9072], ["O", 0.6745, 0.828, 0.6717], ["O", 0.8687, 0.6517, 0.7808], ["O", 0.1557, 0.8447, 0.9563], ["O", 0.7175, 0.1713, 0.7911], ["O", 0.2549, 0.4681, 0.7937], ["O", 0.4989, 0.6886, 0.9055], ["O", 0.1735, 0.1441, 0.7286], ["O", 0.9095, 0.1819, 0.8466], ["O", 0.1515, 0.7968, 0.8635], ["Sc", 0.7806, 0.0372, 0.8088], ["O", 0.4701, 0.3233, 0.7288], ["Hf", 0.4137, 0.4437, 0.8142], ["Hf", 0.5089, 0.1986, 0.6971], ["N", 0.8302, 0.1606, 0.6722], ["O", 0.1007, 0.0552, 0.85], ["O", 0.9845, 0.5011, 0.959], ["O", 0.9721, 0.8759, 0.9022], ["N", 0.1382, 0.6778, 0.7313], ["Hf", 0.4922, 0.8313, 0.9342], ["Hf", 0.1524, 0.9352, 0.8257], ["Hf", 0.6855, 0.1775, 0.9315], ["O", 0.5052, 0.5103, 0.9592], ["O", 0.6263, 0.1736, 0.7275], ["O", 0.6451, 0.3345, 0.6708], ["O", 0.997, 0.9782, 0.6705], ["N", 0.9942, 0.8401, 0.7234], ["N", 0.3634, 0.0134, 0.8361], ["Hf", 0.7056, 0.0579, 0.7069], ["O", 0.458, 0.4947, 0.6742], ["N", 0.0361, 0.4782, 0.8437], ["Sc", 0.0771, 0.3334, 0.8189], ["O", 0.9958, 0.4903, 0.6733], ["Hf", 0.6083, 0.4623, 0.874], ["Hf", 0.5624, 0.7571, 0.7629], ["Hf", 0.0368, 0.2929, 0.9281], ["O", 0.6862, 0.3246, 0.959], ["O", 0.656, 0.3679, 0.7806], ["O", 0.5695, 0.8707, 0.8029], ["O", 0.1514, 0.7521, 0.8018]]}, "definitions": "The barrier for holes is the channel's valence edge less the insulator's, and that for electrons is the insulator's conduction edge less the channel's. By our own rule, the glass's valence edge passes over one filled level for every 20 anions, which in oxides usually puts it 0.2 to 0.7 eV under the highest, and with nitrogen can put it further. Its conduction edge passes over up to as many empty levels that are spread over fewer than ten atoms.", "run_times": ["r²SCAN and HSE06 on the channel's crystal (4 atoms): 11 s on 16 vCPUs (Intel Xeon).", "melt, quench and vibrations of the glass with PET-MAD, 6 runs (109 atoms): 2,616 to 2,756 s each on 4 vCPUs (AMD EPYC).", "r²SCAN relaxation of the glass in the DFT code, 6 runs (109 atoms): 191 to 831 s each on 16 vCPUs (AMD EPYC, Intel Xeon).", "levels of the glass in the DFT code, once with HSE06 and twice with dielectric-dependent PBE0, 6 runs (109 atoms): 595 to 1,064 s each on 16 vCPUs (AMD EPYC, Intel Xeon).", "melt and quench of the insulator on the channel with PET-MAD, 10 runs (285 atoms): 974 to 1,470 s each on 16 vCPUs (AMD EPYC, Intel Xeon).", "r²SCAN relaxation of the stack in the DFT code, 10 runs (375 atoms): 334 to 789 s each on 16 vCPUs (AMD EPYC, Intel Xeon)."]}